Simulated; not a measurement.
{"formula": "UPdGe", "space_group": "Pnma", "property": "surface energy and work function", "of": {"face": "(1 0 1)", "termination": "PdGe, with U2PdGe at 0.83 Å beneath it as cut"}, "method": {"name": "r²SCAN on a slab", "program": "dft", "known_error": "In our r²SCAN tests on four faces of Fe and Ni, work functions were 0.25 to 1.0 eV too low, and Fe's mean surface energy matched measurement; other magnets' are untested."}, "notes": ["The slab was started in the crystal's magnetic order, and no other was tried at the face.", "Its f electrons can settle in other orbitals than the crystal's, which isn't checked directly. In our tests that moved a metal's surface energy by about 0.1 J/m², and made an oxide's far too high.", "The surface stress is rough: in our test on one face of a metal, it went from 0.8 to 1.9 N/m with the mesh and the thickness.", "The moments are sizes, for each element's outermost atoms, however deep those lie. Each is within a sphere whose radius is about 0.4 of its atom's shortest bond, so a change in that bond at the face changes the value by that alone.", "The cut breaks 12.9 Pd–Ge (2.58 to 2.99 Å), 12.9 U–Ge (3.09 to 3.13 Å), 12.9 U–Pd (3.08 to 3.10 Å) and 4.3 U–U (3.62 Å) bonds per nm², for the two new faces together.", "The slab is bare and stoichiometric. A learned potential (PET-OMat) chose its cut and starting positions, from which r²SCAN relaxed it, with its middle held. A reconstruction may have been missed, and no other thickness was tried.", "The values leave out spin–orbit coupling.", "The remaining notes are on the crystal's structure and ground state.", "A partly filled 5f shell has several states in r²SCAN, and a calculation can end in one that is up to 0.1 eV per atom above the lowest, with another gap and another ranking of the magnetic orders. In our tests, r²SCAN's volumes for metals with moments on uranium ran from 4% too small to 7% too large.", "DFT can miss strong correlation in the 5f bands of uranium, so the real states at the Fermi level may be quite different.", "r²SCAN can give a metal moments that are too large, or that the real one lacks, and can choose the wrong order."], "caution": "Some of these results are doubtful; see the notes after them.", "structure": {"cell": {"a": 7.169, "b": 4.5, "c": 7.495}, "sites": [["U", "4c", 0.0065, 0.25, 0.2184], ["Pd", "4c", 0.2931, 0.25, 0.9224], ["Ge", "4c", 0.2094, 0.25, 0.5881]], "relaxed_in": "r²SCAN", "starting_structure": "a calculated one from the Materials Project", "slab": {"atoms": 24, "thickness_A": 10.4, "surface_cell": {"a": 4.5, "b": 10.37, "gamma": 90.0}}}, "values": {"surface_energy_J_per_m2": 1.3, "work_function_eV": 3.95, "tensile_surface_stress_averaged_over_directions_N_per_m": 1.5, "outer_atoms_move_out_from_slab_middle_A": {"Pd": -0.34, "Ge": -0.16}, "moment_within_spheres_of_topmost_atoms_μB": {"U": 2.52}, "their_moment_within_spheres_in_the_crystal_μB": {"U": 2.38}}, "ground_state": {"method": "r²SCAN", "program": "dft", "energy_above_hull_meV_per_atom": 0, "magnetic_order": "antiferromagnetic"}, "notes_on_the_results": {"notes": ["Those differ slightly, which adds to the error of any difference between the runs, and can by itself fail a check.", "Another cut of this face gives 1.21 J/m².", "The remaining notes are on the crystal's structure and ground state.", "The ground state's moments on uranium are the spins alone, without the orbital moments that spin–orbit coupling brings. The real moments on uranium, and their order, may be quite different, and in many such metals they vanish."]}, "run_times": {"this_property": ["The learned potential PET-OMat, first guess at the structure, which DFT may not use (12 atoms): 10 s on 4 vCPUs (AMD EPYC).", "The learned potential PET-OMat, screening and relaxations of candidate slabs, 4 runs (at most 96 atoms): from 42 s (1 face) to 7.0 min (14 faces) on 16 vCPUs, summing to 10 min.", "r²SCAN relaxation in a fixed cell, 3 runs (24 atoms, spin-polarised, cell with vacuum): from 20 min (32 k-points, 7 steps) to 50 min (48 k-points, 8 steps) on 16 vCPUs (AMD EPYC), summing to 93 min.", "r²SCAN single point, 5 runs (spin-polarised): from 6.1 min (12 atoms, 960 k-points) to 22 min (24 atoms, 72 k-points, cell with vacuum) on 16 vCPUs, summing to 69 min.", "r²SCAN single point (24 atoms, 96 k-points, spin-polarised, cell with vacuum): 25 min on 32 vCPUs (AMD EPYC).", "r²SCAN relaxation in a fixed cell (24 atoms, 40 k-points, spin-polarised, cell with vacuum, 7 steps): 3.7 min on 16 vCPUs (AMD EPYC).", "r²SCAN single point (24 atoms, 96 k-points, spin-polarised, cell with vacuum): 7.2 min on 16 vCPUs (Intel Xeon).", "Together these used 62 vCPU-hours.", "These runs were for 4 cuts of its faces together."]}}